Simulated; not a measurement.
{"formula": "FeAsO4", "space_group": "P3_121", "property": "orbital make-up of the electronic states", "method": {"name": "r²SCAN+U (U = 2.5 eV on Fe), with Löwdin's projections of the states", "program": "our DFT code", "known_error": "In our tests on eleven compounds of Cr to Ni, VASP's U, which acts on other orbitals than our DFT code's, gave the d states 1 to 9 points more of the valence edge, in one made the lowest empty state another band's, and moved the d states' centre up by up to 0.4 eV and the anion's p down by up to 0.6 in the five where those were compared, while another choice of orbitals often changes a share by 10 to 60% of itself."}, "notes": ["Our DFT code projects the states on free atoms' orbitals, made orthogonal by Löwdin's method, and our own script averages over energy, so counts and shares are approximate.", "A shell's centre is the mean energy of the middle 80% of its filled states, over all its element's atoms, and its marks are the means around their 10% and 90% points. Its count includes its share of the bonds, so a formally empty shell has one too.", "What a shell has below the lowest energy that is counted, as in the 2s bands of N, O and F, is left out, so its count can be short.", "Energies are from the valence-band top, and states are counted down to −12 eV, or −17 for As 4s. A shell may have gaps between its marks, so its centre is a mean and needn't be a level. Weight in a distant band can pull a mark far out, and the centre too.", "The U lowers the filled states of the shell that it acts on and raises the empty ones, so these figures depend on its size.", "The shares of the highest filled and the lowest empty state are means over any states that are degenerate with them. Those within 0.3 eV can differ, since a flatter band nearby can outweigh that state.", "The rest of the states lies in shells that aren't named, such as most elements' outer s, or in no orbital, as between the atoms. Most metals' empty p shells aren't projected on, so their neighbours' counts and shares take in part of that weight.", "The remaining notes are on the crystal's structure and ground state.", "In our tests on oxides, the gap in r²SCAN with a U missed measured ones by 0.5 eV on average, and was about as often too wide as too narrow.", "r²SCAN+U can choose the wrong magnetic order, or give one to a crystal that really has none."], "caution": "The crystal's structure or ground state is in some doubt; see the notes after the results.", "structure": {"cell": {"a": 5.134, "c": 11.617}, "sites": [["Fe", "3a", 0.4507, 0, "1/3"], ["As", "3b", 0.4467, 0, "5/6"], ["O", "6c", 0.0874, 0.6801, 0.2803], ["O", "6c", 0.1102, 0.7113, 0.7939]], "relaxed_in": "r²SCAN+U (U = 2.5 eV on Fe)", "starting_structure": "a guess, made by putting other elements into another crystal's structure, and relaxing or resizing it with learned potentials"}, "values": {"filled_shells": {"Fe 3d": {"electrons_per_atom": 5.7, "centre_eV": -5.03, "lower_mark_eV": -6.8, "upper_mark_eV": -1.2}, "As 4s": {"electrons_per_atom": 0.5, "centre_eV": -8.64, "lower_mark_eV": -8.8, "upper_mark_eV": -6.3}, "As 4p": {"electrons_per_atom": 1.1, "centre_eV": -4.58, "lower_mark_eV": -6.4, "upper_mark_eV": -2.1}, "O 2p": {"electrons_per_atom": 5.0, "centre_eV": -2.29, "lower_mark_eV": -6.2, "upper_mark_eV": -0.5}}, "shares_within_0.3_eV_of_the_valence_band_top_percent": {"O 2p": 87, "Fe 3d": 11, "the rest": 2}, "shares_within_0.3_eV_of_the_conduction_band_bottom_percent": {"Fe 3d": 86, "O 2p": 10, "As 4s": 1, "As 4p": 1, "the rest": 2}, "shares_of_the_highest_filled_state_percent": {"O 2p": 87, "Fe 3d": 11, "the rest": 1}, "shares_of_the_lowest_empty_state_percent": {"Fe 3d": 87, "O 2p": 9, "As 4p": 2, "As 4s": 1, "the rest": 1}}, "ground_state": {"method": "r²SCAN+U", "program": "our DFT code", "energy_above_hull_meV_per_atom": 27, "magnetic_order": "antiferromagnetic"}, "notes_on_the_results": {"notes": ["The remaining notes are on the crystal's structure and ground state.", "The crystal lies 27 meV per atom above another structure of this formula, one from our own calculations in space group Pbcn.", "Another structure of this formula, a measured one (COD 1544550) in space group P2_1/c, lies 24 meV per atom below the crystal."]}, "run_times": {"this_property": ["Our DFT code, r²SCAN+U single point with density of states (36 atoms, 108 k-points, 507-point k-mesh for the density of states, spin-polarised): 2.5 min on 16 vCPUs (AMD EPYC)."]}}